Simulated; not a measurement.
{"formula": "TaB2", "space_group": "P6/mmm", "property": "the elastic constants, and the bulk, shear and Young's moduli, in a hybrid", "method": {"name": "small strains in a hybrid, starting from the crystal as relaxed in r²SCANh", "program": "dft", "run_in": "r²SCANh", "as_run": ["The DFT code strained the relaxed crystal in r²SCANh. Its stresses are corrected for a coarse k-mesh by runs of r²SCAN. r²SCAN has next to no gap there, so that correction is rough. With unscreened exchange a metal's shear constants may be further off."], "in_general": "The crystal is strained slightly along each independent direction, in the hybrid that relaxed it and its own magnetic order. Each cell's atoms are relaxed on a coarse k-mesh, and r²SCAN's change of stress on a fine one corrects for that, except in a magnetic or correlated insulator, or where a strain nearly closes r²SCAN's gap. The moduli are Hill's means at 0 K. The DFT code relaxes the crystal and each strained cell's atoms, and gives the stresses. Our own scripts combine them and fit the constants."}, "caution": "Some of these results are doubtful; see the notes after them.", "structure": {"cell": {"a": 3.092, "c": 3.284}, "sites": [["Ta", "1a", 0, 0, 0], ["B", "2d", "1/3", "2/3", 0.5]], "relaxed_in": "r²SCANh", "starting_structure": "a measured one from the Crystallography Open Database"}, "values": {"bulk_modulus_in_GPa": 325, "shear_modulus_in_GPa": 217, "Young's_modulus_in_GPa": 532}, "notes_on_the_results": {"notes": ["The DFT code strained the relaxed crystal in r²SCANh. Its stresses are corrected for a coarse k-mesh by runs of r²SCAN. r²SCAN has next to no gap there, so that correction is rough. With unscreened exchange a metal's shear constants may be further off.", "Elastic constants in GPa (atoms relaxed under strains of about 2%, x along a and y in the plane of a and b): C₁₁ = 646, C₁₂ = 145, C₁₃ = 217, C₃₃ = 488, C₄₄ = 227.", "A polycrystal, by Hill's mean: bulk modulus 325 GPa, shear modulus 217 GPa, Young's modulus 532 GPa, Poisson's ratio 0.23.", "With 1,331 k-points on the coarse mesh in place of 1,000, the bulk and shear moduli are 325 and 216 GPa, and single strains' stiffnesses move by up to 2%.", "Held at the hybrid's lattice and not its own, and with its atoms relaxed, r²SCAN gives a bulk modulus of 325 GPa and a shear modulus of 212 GPa."], "on_the_method": {"caveats": ["With 1,331 k-points on the coarse mesh in place of 1,000, the bulk and shear moduli are 325 and 216 GPa, and single strains' stiffnesses move by up to 2%."]}}, "run_times": {"this_calculation": ["r²SCAN relaxation in a fixed cell for the elastic constants, 5 runs (3 atoms, 12,672 k-points): from 2 s (1 step) to 13 s (3 steps) on 16 vCPUs (AMD EPYC), summing to 32 s.", "r²SCANh relaxation in a fixed cell for the elastic constants, 4 runs (3 atoms, 10×10×10 k-mesh): from 16 s (1 step) to 84 s (3 steps) on 16 vCPUs (AMD EPYC), summing to 3.0 min.", "r²SCAN single point for the elastic constants, 10 runs (3 atoms): from 1 s (10×10×10 k-mesh) to 4 s (12,672 k-points) on 4 vCPUs, summing to 24 s.", "r²SCAN single point for the elastic constants, 2 runs (3 atoms, 12,672 k-points): 6 to 9 s each on 16 vCPUs.", "r²SCANh single point for the elastic constants, 4 runs (3 atoms, 11×11×11 k-mesh): 22 to 74 s each on 16 vCPUs (Intel Xeon), summing to 3.0 min.", "Together these used 1.8 vCPU-hours."]}}